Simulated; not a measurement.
{"formula": "GaSbO4", "space_group": "P2_1/c", "property": "Mössbauer parameters", "of": {"nucleus": "121Sb"}, "method": {"name": "r²SCAN", "program": "dft", "known_error": "In our tests its isomer shifts missed 16 measured ones by 0.5 mm/s on average, and its quadrupole couplings missed 83 measured ones of various elements, three of them Sb's, by 10% in the median."}, "notes": ["The parameters are for atoms at rest. Velocities are for the γ ray of 37.13 keV. The coupling is eQVzz, for the ground level's tabulated quadrupole moment Q of −543 mb (Stone, IAEA, INDC(NDS)-0833, 2021).", "The isomer shift is against InSb, from the density at the nucleus by a straight line that is fitted to the measured shifts of 16 sites. In our tests that line put InSb itself at +0.47 mm/s, and not at zero. How well it ranks similar crystals hasn't been tested.", "Spin–orbit coupling is left out, which can move the gradients at and beside Sb. In our tests it moved some heavy elements' by next to nothing, and Bi's in Bi₂Se₃ by over half.", "The remaining notes are on the crystal's structure and ground state.", "The gap in r²SCAN is typically 20 to 30% too narrow, by our tests."], "structure": {"cell": {"a": 5.514, "b": 4.626, "c": 5.552, "beta": 113.59}, "sites": [["Ga", "2a", 0, 0, 0], ["Sb", "2d", 0.5, 0, 0.5], ["O", "4e", 0.1561, 0.193, 0.3457], ["O", "4e", 0.3465, 0.6982, 0.6528]], "relaxed_in": "r²SCAN", "starting_structure": "a calculated one from the Alexandria database"}, "values": {"sites": {"Sb": {"isomer_shift_mm_per_s": 8.32, "quadrupole_coupling_mm_per_s": 5.43, "Vzz_1e21_V_per_m2": -12.4, "asymmetry": 0.15, "Vzz_axis": "towards a neighbouring O"}}}, "ground_state": {"method": "r²SCAN", "program": "dft", "energy_above_hull_meV_per_atom": 0, "magnetic_order": "none"}, "notes_on_the_results": {"notes": ["By Löwdin's projections, Sb's valence shell holds 0.96 s and 1.72 p electrons, of which the p orbital along the axis of Vzz holds 0.58 electrons, and the two across it 0.57 each on average. These counts move charge from anions to cations, so they compare only between sites with like neighbours, and to about 0.03 electron. In our tests an imbalance of under 0.2 electron followed the gradient poorly. In a few test crystals an s electron was worth about −19 mm/s of shift, and a p electron +1."]}, "run_times": {"this_property": ["r²SCAN single point with electric field gradients (12 atoms, 288 k-points): 17 s on 4 vCPUs (AMD EPYC).", "r²SCAN single point (12 atoms, 288 k-points): 21 s on 4 vCPUs (AMD EPYC).", "Together these used 2.5 vCPU-minutes."]}}